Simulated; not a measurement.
{"formula": "SrGeTeO6", "space_group": "P312", "property": "point defect", "of": {"defect": "N on O's site"}, "method": {"name": "HSE06 supercell at one k-point, with the atoms held where r²SCAN left them after a search in PBEsol, and corrected for its size", "program": "VASP 6.6.1, with our DFT code for the band gap and the permittivities, and pydefect 0.10.1 for the correction", "known_error": "Only two deep acceptors' levels were checked, which were 0.06 and 0.13 eV deeper than measured."}, "notes": ["Charges from +3 to −1 were calculated, in a supercell of 72 atoms whose images lie 10.2 Å apart. There, at one mean-value k-point, away from Γ, VASP relaxed 17 defect structures with PBEsol, and then, with r²SCAN, the best at each charge that the defect held. A relaxation stops, often at its first step in the second functional, once it is predicted to gain under 4 meV more in the first or 8 meV in the second, and that gain is counted. One that runs out of steps may have up to 50 meV left. The size correction (after Kumagai and Oba) uses a static permittivity of 6.9 to 10.1 by axis.", "The remaining notes are on the crystal's structure and ground state.", "The gap in r²SCAN is typically 20 to 30% too narrow, by our tests."], "caution": "Some of these results are doubtful; see the notes after them.", "structure": {"cell": {"a": 5.079, "c": 5.442}, "sites": [["Sr", "1a", 0, 0, 0], ["Ge", "1d", "1/3", "2/3", 0.5], ["Te", "1f", "2/3", "1/3", 0.5], ["O", "6l", 0.004, 0.3823, 0.6977]], "relaxed_in": "r²SCAN", "starting_structure": "a measured one from the Crystallography Open Database"}, "values": {"host_band_gap_eV": 5.13, "stable_charges": null, "transition_levels": [{"charges": "+3/+2", "above_valence_band_eV": 0.46, "below_conduction_band_eV": 4.67}, {"charges": "+2/0", "above_valence_band_eV": null, "below_conduction_band_eV": null}, {"charges": "0/-1", "above_valence_band_eV": 3.1, "below_conduction_band_eV": 2.03}]}, "ground_state": {"method": "r²SCAN", "program": "our DFT code", "energy_above_hull_meV_per_atom": 0, "magnetic_order": "none"}, "notes_on_the_results": {"notes": ["VASP then ran HSE06 on five of the defect's structures and on the perfect cell, with the atoms held. Those are the states that were stable in r²SCAN or might become so, and the hybrid hasn't tested any other charge. The valence-band top is the perfect cell's highest level, moved by r²SCAN's step from its k-point to the true top, and the gap of 5.1 eV is HSE06's by our DFT code. These values leave out spin–orbit coupling, which hardly changes the ground state's gap.", "The study in r²SCAN has these doubts. The closed shell at a charge of +1 came out unstable beside a stable open one, from whose structure it wasn't started. So a lower form or spin of it may have been missed, and its energy and levels aren't settled. The hybrid ran only on its structures, so a level beside a charge of +1 isn't settled here either.", "As the Fermi level rises through the gap, the defect's charge seems to go from +3 to +2, then 0, then −1. (+3/+2) lies 0.46 eV above the valence-band top and 4.67 eV below the conduction-band bottom. (+2/0) isn't settled, and came out 1.41 eV above the valence-band top and 3.72 eV below the conduction-band bottom. It takes more than one electron at once (negative U), and there the charge +1 lies 0.13 eV higher. (0/−1) lies 3.10 eV above the valence-band top and 2.03 eV below the conduction-band bottom.", "Counting from the valence-band top, the study from r²SCAN's energies, in the same gap, has (+3/+2) at 0.49 eV; (+2/0) at 1.37 eV; (0/−1) at 3.14 eV. Not all of that study's levels are settled.", "At a charge of −1, it has 1 Ge at 1.87 Å, 1 Te at 1.91 Å and 1 Sr at 2.48 Å, where O had 1 Ge at 1.90 Å, 1 Te at 1.93 Å and 1 Sr at 2.54 Å. At a charge of 0, with one unpaired electron and 83% of the atoms' spin on one N, it has 1 Ge at 1.94 Å, 1 Te at 2.01 Å and 1 Sr at 2.59 Å, where O had 1 Ge at 1.90 Å, 1 Te at 1.93 Å and 1 Sr at 2.54 Å. At a charge of +2, with one unpaired electron and 75% of the atoms' spin on one O and one N, it has 1 O at 1.22 Å and 1 Ge at 2.04 Å, where O had 1 Ge at 1.90 Å, 1 Te at 1.93 Å and 1 Sr at 2.54 Å (of which 1 Sr is now 5.02 Å away and 1 Te is now 2.24 Å away), and lies 2.4 Å off the site, and one O atom has moved 1.2 Å away from the defect's site. At a charge of +3, it has 1 O at 1.19 Å and 1 Ge at 2.04 Å, where O had 1 Ge at 1.90 Å, 1 Te at 1.93 Å and 1 Sr at 2.54 Å (of which 1 Sr is now 4.70 Å away and 1 Te is now 2.21 Å away), and lies 2.2 Å off the site, and one O atom has moved 1.0 Å away from the defect's site.", "At a charge of +2 and +3 it has moved so far that it is really an interstitial beside a vacancy. Only the nearest neighbours are listed, so longer bonds may be left out.", "In the study in r²SCAN, the last hole at a charge of +3 is bound hardly more deeply, if at all, than one that traps itself in the perfect crystal, which gains 0.89 eV with its self-interaction avoided. So it may belong or pass to the host, and that charge may not be stable. HSE06 often makes so wide a gap too narrow, by a few tenths of an eV or, in the widest, by over 2 eV, so levels may lie further from one edge or both than is given, and one just inside the true gap may be missed."]}, "run_times": {"this_property": ["Our DFT code, r²SCAN single point (9 atoms, 81 k-points): 11 s on 4 vCPUs (AMD EPYC).", "Our DFT code, HSE06 single point with band energies (9 atoms, 4×4×4 k-mesh, bands at 1 k-point): 19 s on 16 vCPUs (AMD EPYC).", "Our DFT code, r²SCAN single point with band energies (9 atoms, 6×6×6 k-mesh, bands at 4 k-points): 11 s on 4 vCPUs (AMD EPYC).", "Our DFT code, r²SCAN DFPT Γ-point phonons, permittivity and Born charges with their ground state (9 atoms, 81 k-points, further k-points of its own for the field's response): 14 s on 16 vCPUs (AMD EPYC).", "pydefect, finite-size charge corrections, 22 runs: 1 to 4 s each on 4 vCPUs, summing to 54 s.", "Its runs, timed or not, include those on the perfect crystal, and the semilocal search for the defect's structures."]}}